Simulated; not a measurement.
{"formula": "Ba3GaO5", "space_group": "I4/mcm", "property": "surface energy and work function", "of": {"face": "(1 0 1)", "termination": "half a plane of O, with Ba at 1.03 Å beneath it as cut"}, "method": {"name": "r²SCAN on a slab", "program": "dft", "known_error": "In our r²SCAN tests on four faces of Fe and Ni, work functions were 0.25 to 1.0 eV too low, and Fe's mean surface energy matched measurement; other magnets' are untested."}, "notes": ["The slab was started in the crystal's magnetic order, and no other was tried at the face.", "The surface stress is rough: in our test on one face of a metal, it went from 0.8 to 1.9 N/m with the mesh and the thickness.", "The moments are sizes, for each element's outermost atoms, however deep those lie. Each is within a sphere whose radius is about 0.4 of its atom's shortest bond, so a change in that bond at the face changes the value by that alone.", "The cut leaves half of one plane on each side, and a face that ends in a whole plane can have very different values.", "The cut breaks 25.9 Ba–O (2.61 to 3.03 Å) bonds per nm², for the two new faces together.", "The slab is bare and stoichiometric. A learned potential (PET-OMat) chose its cut and starting positions, from which r²SCAN relaxed it. A reconstruction may have been missed, and no other thickness was tried.", "The remaining notes are on the crystal's structure and ground state.", "Without a U, r²SCAN can turn an insulating oxide or halide with moments into a metal.", "r²SCAN can give a metal moments that are too large, or that the real one lacks, and can choose the wrong order."], "caution": "Some of these results are doubtful; see the notes after them.", "values": {"surface_energy_J_per_m2": 0.55, "work_function_eV": null, "tensile_surface_stress_averaged_over_directions_N_per_m": 0.1, "outer_atoms_move_out_from_slab_middle_A": {"O": {"least": -0.77, "greatest": -0.17}}, "moment_within_spheres_of_topmost_atoms_μB": {"O": {"least": 0.51, "greatest": 0.86}}, "their_moment_within_spheres_in_the_crystal_μB": {"O": {"least": 0.11, "greatest": 0.5}}}, "structure": {"cell": {"a": 7.233, "c": 11.838}, "sites": [["Ba", "4a", 0, 0, 0.25], ["Ba", "8h", 0.1745, 0.6745, 0], ["Ga", "4b", 0, 0.5, 0.25], ["O", "4c", 0, 0, 0], ["O", "16l", 0.1401, 0.6401, 0.3489]], "relaxed_in": "r²SCAN", "starting_structure": "a calculated one from the Alexandria database", "slab": {"atoms": 72, "thickness_A": 12.3, "surface_cell": {"a": 7.82, "b": 12.88, "gamma": 95.1}}}, "ground_state": {"method": "r²SCAN", "program": "dft", "energy_above_hull_meV_per_atom": 57, "magnetic_order": "ferromagnetic"}, "notes_on_the_results": {"notes": ["The crystal has next to no gap, but the slab has one of 0.28 eV, and its Fermi level is taken at the middle of that. So its levels are unreliable, and aren't given as values.", "Relaxing moves O atoms by up to 1.3 Å, so the values are of a face that has rearranged, and may no longer end as it was cut.", "Another cut of this face gives 0.65 J/m²."]}, "run_times": {"this_property": ["The learned potential PET-OMat, first guess at the structure, which DFT may not use (18 atoms): 8 s on 4 vCPUs (Intel Xeon).", "The learned potential PET-OMat, screening and relaxations of candidate slabs, 3 runs (at most 96 atoms): from 99 s (1 face) to 6.8 min (12 faces) on 16 vCPUs (Intel Xeon), summing to 11 min.", "r²SCAN relaxation in a fixed cell, 4 runs (spin-polarised, cell with vacuum): from 79 s (36 atoms, 25 k-points, 6 steps) to 6.7 min (90 atoms, 12 k-points, 8 steps) on 16 vCPUs (AMD EPYC), summing to 18 min.", "r²SCAN relaxation in a fixed cell (72 atoms, 15 k-points, spin-polarised, cell with vacuum, 16 steps): 22 s on one H100 GPU.", "r²SCAN single point, 9 runs (spin-polarised): from 88 s (36 atoms, 49 k-points, cell with vacuum) to 10 min (72 atoms, 32 k-points, cell with vacuum) on 16 vCPUs (AMD EPYC), summing to 53 min.", "r²SCAN single point with band energies, 2 runs (72 atoms, bands at 17 k-points, spin-polarised, cell with vacuum): 10 min (35 k-points) and 11 min (32 k-points) on 16 vCPUs (AMD EPYC).", "Together these used 27 vCPU-hours and 22 s of an H100.", "These runs were for 5 cuts of its faces together."]}}